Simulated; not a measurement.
{"film": "amorphous SnO₂", "defect": "one added H", "series": "Added H atoms in amorphous SnO₂, from site to site", "method": "Plane-wave PAW DFT in our DFT code, at the one k-point (¼, ¼, ¼) and at the film's own fixed lattice. r²SCAN found the structures, with the middle of a smooth cutoff at 330 eV in the searches and then at 540 eV. HSE06, DD-PBE0 and HISS are single points at those structures, at 510 eV. DD-PBE0 has 1/ε∞ = 0.259 of exact exchange, by the film's calculated ε∞, and HISS is a double range-separated hybrid. An even number of electrons was relaxed without spin, and then tested for a lower magnetic state in r²SCAN, but in the hybrids only at saddles with a narrow gap. \"HSE06, relaxed\" is no single point, but has each structure converged again in HSE06. At each charge DFT relaxed starting structures about the site, and for a full shell that stayed there a learned potential proposed more. The lowest form at the site was taken, which needn't be the lowest in the cell. Where hops were searched, it then settled, step by step, into any lower minimum that it reaches with its electrons kept, either over less than 0.2 eV or, if that minimum is no hop away, by a way no higher than its lowest hop. Values are for the settled form unless they say otherwise. H was searched throughout one sphere, of radius 3.5 Å about an O, so its forms lie at different places. At +1 it's a hydroxyl. At −1 it was searched as H⁻ on metal, and separately as a hydroxyl beside two electrons that metals trap within 4.2 Å of the H, and a level takes the lower of those in each method unless it says otherwise. That second search mostly began by drawing two metals together as the O between them made way, or by making room for a lone pair on any Sn, Sb or Ge. It had no learned potential, hops or settling, so how fast its form arises is unknown, and charge 0 wasn't started from it. A formation energy has the Fermi level at the conduction edge, counts O from ½O₂ and H from ½H₂ at rest, and has Kumagai and Oba's correction for a charge's images. A level (q/q′) is the Fermi level at which those charges tie. Levels are counted from the same method's conduction edge in the perfect cell, with its atoms at rest, so a negative one is in the gap and a positive one in the band. That edge is at Γ, from a 2×2×2 mesh. Electrons that spread over more than a quarter of the atoms are the band's, and give no value. Atoms' shares and charges, lengths and harmonic wavenumbers are r²SCAN's. A free energy adds the ideal gas and three modes for each atom that comes or goes, and no other change in the film's vibrations or edges. To see whether the glass itself had relaxed, each full shell's form was undone, with any missing O put back in the best of up to 25 holes. A form one hop away wasn't, and may include such a gain. It's the end of one of the lowest few hops, and others may end lower. A metal counts as bonded to O and to H within 2.6 and 2.35 Å for Sn. A bond to O is broken or made if it passes that by 0.15 Å on both sides. Coordinates are in Å from the O, the vacant site, the H or the middle of two H.", "film's_making": "The film is modelled by 6 cubic and periodic cells of 156 atoms, with no surface and no hydrogen of their own. They're fully oxidised (Sn at +4), so no cation dopes them, and they have no carriers. A learned potential cooled each from a melt, at 30 K/ps from 1,900 to 700 K, at no pressure. r²SCAN relaxed the cells to zero pressure, though a cube keeps a shear stress, mostly of 1 to 2 GPa, and aged them: it put a vacancy (neutral, and +2) or a proton at each O, or a hydride beside each metal atom, relaxed, undid that and relaxed again, and kept forms that were over 0.04 eV lower with no O–O or metal–metal bond. A wider search can still find lower ones. A sputtered or ALD film isn't made so, and its structure may differ.", "known_errors": "A random sample of defects was repeated, across some tens of amorphous oxides of In or Sn with various other cations. At the same structures, 34 r²SCAN levels differed in VASP by 0.03 eV, and 70 formation energies by 0.05 (root mean squares; 2 and 4% of the gap). From each method's conduction edge, 136 levels lay on average 0.53 eV higher in r²SCAN than in the RPA with G₀W₀'s edge, and 0.38 higher in HSE06 (20 and 14% of G₀W₀'s gap). DD-PBE0's and HISS's differed from the RPA's by 2 and 4% of it (root mean squares), though their gaps are 19 and 23% wider. None of those was a one-electron level, or that of a hydroxyl's own search. At 16 sites in ten oxides with other cations than In, Ga and Zn, about 50% more starts were added to r²SCAN's search for a hydroxyl at −1. Fourteen kept their energy within 0.05 eV. One came out 0.09 eV higher, and one 0.74 lower, which lowers its level by about a third of r²SCAN's gap. The following tests are of the same methods in amorphous In–Ga–Zn oxides. At 34 sites r²SCAN's search was repeated with twice the effort and another seed. Of their 60 forms, 49 kept their energy within 0.05 eV. Seven came out lower, by up to 0.4 eV (about 30% of r²SCAN's gap), and four higher, by up to 0.75. Forms in five compositions were relaxed again in cells eight times as large, in r²SCAN at the lower cutoff and with no new search. Some bare vacancies then gave their electrons to the band, and fell by 0.4 to 1.5 eV (30% of r²SCAN's gap or more), so the small cell can hold forms that a film wouldn't. They were all three neutral ones whose filled level lay within 0.3 eV of the conduction edge, three of 13 from there to 0.7, and seven of nine at +1 within 0.6, but none of 13 deeper forms. With electrons kept at the defect, 39 levels moved by 0.05 eV (root mean square; 4% of that gap), and 81 formation energies by 0.06, but 20 others, in which more than five atoms move over 0.5 Å, by 0.18 (15%). Those tests were made before the hydroxyl was searched at −1. With about twice the starts its energy stayed within 0.05 eV at 17 of 24 sites, fell at six, by up to 0.3 eV (about 25% of r²SCAN's gap), and rose at one, by 0.4. A site then also starts from the whole cell's other minima, which lowered about one in eight, by a median of 0.3 eV and up to 1.2. Others may be missed by as much. In cells eight times as large, 20 forms with two electrons trapped beside one H were relaxed again too. Five of the nine whose filled level lay over r²SCAN's conduction edge or within 0.3 eV of it gave them to the band, but none of 11 deeper ones. With their electrons kept, their levels moved by 0.05 eV (root mean square; 3% of r²SCAN's gap). With the hydroxyl, 13 r²SCAN levels differed in VASP by 0.02 eV (2% of the gap), and 11 lay on average 0.57 eV over the RPA's, HSE06's 0.36 over, DD-PBE0's 0.04 under and HISS's 0.06 over (19, 12, 1 and 2% of G₀W₀'s gap). The correction for images puts its whole charge at the H, which by a model of two point charges lowers its level by about 0.02 eV.", "lab_check": "Nothing that this method gives for defects in this film has been checked against measurements. Against six measured amorphous oxides with Sn or Mg, HSE06's gaps were on average 31% too narrow, and HISS's and DD-PBE0's 12 and 15% off (root mean squares). What follows is of the same method in oxides of In, Ga and Zn alone. We found no measured thermodynamic level or formation energy of this defect in an amorphous film, so those and their trends with composition are unchecked. r²SCAN and HSE06 make H a shallow donor in crystalline ZnO, In₂O₃ and β-Ga₂O₃, as H or muonium is observed to be, while DD-PBE0 and HISS put its (+1/−1) level 0.3 eV under β-Ga₂O₃'s conduction edge. In dense amorphous InGaZnO₄ each method makes the lowest H⁺ stabler than the lowest H⁻ up to the conduction edge, in all eight cells, and in HSE06 no neutral atom was stable at any of 58 sites, as measured carriers and muons imply. A hydroxyl beside two trapped electrons, which was searched after that check, is stabler than the cell's lowest H⁺ at the edge in one of them in DD-PBE0 and HISS, and in none in r²SCAN or HSE06. With no bar set, H⁻'s filled level there (at the 50 or so sites where it stood out from the valence band) was on average 27% shallower in HSE06 than a measured state that grows with H but may be OH's, and 3 to 6% deeper in HISS and DD-PBE0. Five of hydrogen's harmonic wavenumbers in crystalline ZnO and In₂O₃ were 5.3% from measured ones in r²SCAN (root mean square, with the stretches' anharmonicity taken out), which just misses our bar of 5%. HSE06's gap of amorphous InGaZnO₄ is 21% under measured ones, and DD-PBE0's and HISS's are 8 to 9% over.", "cell": {"atoms": "Sn52 O104", "side_Å": 12.57, "film's_density_g/cm³": 6.41}, "site": "cell 5, site 96, an O that was chosen at random, apart from its cell's others", "cell's_gap_eV": {"r²SCAN": 1.01, "HSE06": 2.04, "DD-PBE0": 2.82, "HISS": 3.04, "HSE06, relaxed": 2.14}, "calculated_static_permittivity_in_the_correction": 13.4, "charges": [{"charge": "+1", "starting_structures": "60, of which 17 went to another place or bonding", "hydrogen_is": "a hydroxyl", "hydrogen": [{"nearest_O_Å": 0.998, "next_O_Å": 1.69, "between_those_O_Å": 2.67, "nearest_O's_metals": "Sn at 2.04 Å (6 O), Sn at 2.08 Å (6 O)", "Bader_charge_e": 0.64}], "from_the_chosen_site_Å": 3.64, "film's_change": {"furthest_move": "O by 0.34 Å"}, "atoms_within_3.5_Å_xyz": "H 0.00 0.00 0.00; O -0.32 0.40 -0.86; O 0.68 -0.96 1.21; O 0.43 -2.28 -0.90; O 0.19 1.88 1.67; Sn 1.22 0.72 -2.15; O -2.30 0.68 0.95; Sn -2.37 0.30 -1.16; Sn -0.73 -2.54 0.73; O -2.31 -1.71 -0.57; O 2.74 -0.41 -1.08; Sn 1.12 0.42 2.75; Sn 2.25 -2.09 0.11; O 1.70 2.38 -1.12; Sn -1.66 2.55 1.41; O 2.56 1.59 1.49", "H's_wavenumbers_cm⁻¹": [3050, 1266, 817], "formation_energy_eV": {"r²SCAN": -1.7, "HSE06": -1.62, "DD-PBE0": -1.29, "HISS": -1.33, "HSE06, relaxed": -1.54}, "of_which_the_images'_correction_in_r²SCAN_eV": 0.11, "to_add_for_a_free_energy_eV": {"for its H, against 0.05 bar of H₂": {"100 °C": 0.44, "250 °C": 0.56}}}, {"charge": "0", "searched_without": "any start from the hydroxyl beside trapped electrons, which with one electron may be a form too, and the lowest", "starting_structures": "2, of which 2 gave electrons to the conduction band", "no_form": "r²SCAN found none here, and the hybrids weren't tried."}, {"charge": "−1", "searched_as": "H⁻ on metal", "starting_structures": "45, of which 2 went to another place or bonding and 25 gave electrons to the conduction band", "hydrogen_is": "H on metal", "hydrogen": [{"nearest_O_Å": 1.768, "its_metals": "Sn at 1.72 Å (5 O)", "Bader_charge_e": -0.17}], "from_the_chosen_site_Å": 3.09, "film's_change": {"furthest_move": "O by 0.50 Å", "bonds_made": "1 Sn–O"}, "atoms_within_3.5_Å_xyz": "H 0.00 0.00 0.00; Sn -0.59 1.12 1.16; O 1.10 -1.20 -0.70; O 0.50 2.61 0.00; O -1.71 -0.42 2.13; O -2.01 1.96 -0.57; O 1.04 1.24 -2.50; Sn 2.15 -2.02 0.82; Sn -0.38 2.43 -1.82; O 0.61 -2.26 2.00; O 0.31 0.96 2.99; Sn 0.34 -2.73 -1.57; O 2.63 -0.29 1.76; O -1.21 -2.95 -0.26; Sn -1.33 -2.42 1.83; O 3.16 1.46 -0.30", "H's_wavenumbers_cm⁻¹": [1668, 791, 552], "highest_filled_Kohn–Sham_level_with_over_8%_on_H,_where_near_or_over_the_valence_edge_eV": {"r²SCAN": -0.33, "HSE06": -1.07, "DD-PBE0": -1.83, "HISS": -1.83, "HSE06, relaxed": -1.32}, "formation_energy_eV": {"r²SCAN": 1.53, "HSE06": 1.44, "DD-PBE0": 1.09, "HISS": 1.08, "HSE06, relaxed": 1.37}, "of_which_the_images'_correction_in_r²SCAN_eV": 0.09, "to_add_for_a_free_energy_eV": {"for its H, against 0.05 bar of H₂": {"100 °C": 0.3, "250 °C": 0.42}}}, {"charge": "−1", "searched_as": "a hydroxyl beside two trapped electrons", "starting_structures": "119, of which 17 went to another place or bonding, 86 gave electrons to the conduction band and 1 trapped their charge elsewhere in the film", "hydrogen_is": "a hydroxyl", "hydrogen": [{"nearest_O_Å": 0.976, "next_O_Å": 1.84, "between_those_O_Å": 2.74, "nearest_O's_metals": "Sn at 1.96 Å (6 O)", "Bader_charge_e": 0.6}], "trapped_electrons": {"of_the_highest_filled_level": "Sn with 5 O has 27% (and gains 0.86 e)"}, "from_the_chosen_site_Å": 2.7, "film's_change": {"furthest_move": "O by 1.23 Å", "move_over_0.5_Å": "2 O", "bonds_broken": "3 Sn–O"}, "atoms_within_3.5_Å_xyz": "H 0.00 0.00 0.00; O -0.97 0.05 -0.05; O 1.56 -0.92 0.33; Sn -1.69 1.37 -1.30; O 0.17 -1.72 -2.01; Sn 1.80 1.44 -1.31; O -0.80 -2.30 1.44; Sn 1.00 -1.57 2.16; Sn -0.86 -2.71 -0.62; O 0.03 2.76 1.26; O 2.51 1.51 0.80; O -0.03 -0.13 3.04; Sn 2.24 -2.07 -1.25; O 2.26 -0.34 -2.49; O -1.66 0.25 -2.99", "H's_wavenumbers_cm⁻¹": [3480, 999, 627], "trapped_electrons'_Kohn–Sham_level_eV": {"r²SCAN": 0.26, "HSE06": -0.09, "DD-PBE0": -0.76, "HISS": -0.43, "HSE06, relaxed": -0.42}, "formation_energy_eV": {"r²SCAN": 0.72, "HSE06": 0.75, "DD-PBE0": 0.45, "HISS": 0.73, "HSE06, relaxed": 0.62}, "of_which_the_images'_correction_in_r²SCAN_eV": 0.06, "to_add_for_a_free_energy_eV": {"for its H, against 0.05 bar of H₂": {"100 °C": 0.43}}, "relaxed_at_+1,_in_r²SCAN_at_the_lower_cutoff": {"over_the_form_given_at_+1_eV": 0.29, "film's_furthest_atom_from_its_first_place_Å": 0.35}}], "level_(+1/−1)_from_the_conduction_edge_eV": {"r²SCAN": 1.21, "HSE06": 1.19, "DD-PBE0": 0.87, "HISS": 1.03, "HSE06, relaxed": 1.08}, "that_level_with_each_form_at_−1_eV": {"searched as H⁻ on metal": {"r²SCAN": 1.61, "HSE06": 1.53, "DD-PBE0": 1.19, "HISS": 1.21, "HSE06, relaxed": 1.46}, "searched as a hydroxyl beside two trapped electrons": {"r²SCAN": 1.21, "HSE06": 1.19, "DD-PBE0": 0.87, "HISS": 1.03, "HSE06, relaxed": 1.08}}, "stable_charge_at_the_conduction_edge,_before_any_hop": {"r²SCAN": "+1", "HSE06": "+1", "DD-PBE0": "+1", "HISS": "+1", "HSE06, relaxed": "+1"}, "those_methods_agree_on_it": true, "notes": ["At charge +1, it settled outside the places or the bonding that were searched, and the values are for where it went.", "In the first form at −1, r²SCAN's search found a way under 0.2 eV high on which it gives electrons to the conduction band.", "In the second form at −1, in r²SCAN and HSE06, the highest filled level lies over the conduction edge or within 0.3 eV of it, so in a larger cell the band may take its electrons."], "note_on_the_runs": "A run of rough relaxations has up to four, with the time of all and the steps of the longest.", "run_times": ["rough r²SCAN relaxations of a search, in our DFT code, 66 runs (156 to 157 atoms): 70 to 2,674 s each on 4 vCPUs (AMD EPYC, Intel Xeon).", "relaxations with a learned potential, and not DFT, 2 runs (157 atoms): 7 to 8 s each on one shared H100.", "r²SCAN relaxation and single point, in our DFT code, 4 runs (156 to 157 atoms): 191 to 733 s each on 8 vCPUs (AMD EPYC, Intel Xeon).", "single points in HSE06, DD-PBE0, HISS, with the search for lower states, in our DFT code, 4 runs (156 to 157 atoms): 44 to 63 s each on one H100.", "HSE06 relaxation and single point, in our DFT code, 4 runs (156 to 157 atoms): 21 to 26 s each on one H100.", "r²SCAN force constants by finite differences, in our DFT code, 3 runs (157 atoms): 224 to 652 s each on 8 vCPUs (AMD EPYC, Intel Xeon).", "the molecule H₂ in each method, in our DFT code (2 atoms): 61 s on one H200.", "single points in r²SCAN, HSE06, DD-PBE0, HISS, with the search for lower states, in our DFT code (156 atoms): 104 s on one H100.", "single points in HSE06, with the search for lower states, in our DFT code (156 atoms): 41 s on one H100."]}